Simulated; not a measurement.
{"formula": "AgScSnS4", "space_group": "Imma", "property": "Seebeck coefficient against doping and temperature", "of": {"carriers": "electrons"}, "method": {"name": "Boltzmann equation at a constant relaxation time, on r²SCAN's bands with spin–orbit coupling", "program": "The DFT code and BoltzTraP2 26.3.1", "known_error": "In our tests on 18 doped crystals with gaps under 1 eV in r²SCAN, it missed 76 measured coefficients by 24 μV/K in the median, and nine in ten by under 100."}, "notes": ["The undoped values hang on the gap, and the coefficient above all on the assumption that electrons and holes have the same relaxation time. At 300 K they hold only for a perfect crystal, since a real one's defects can outnumber so few carriers.", "Each mass is that of one parabolic band with as many electrons and the same conductivity or Seebeck coefficient. Those are of the electrons alone, and count the undoped crystal's own among them.", "The values without an axis are for grains of all orientations side by side.", "While one sign of carrier conducts, the coefficient depends on how the relaxation time changes with energy, and not on its length. The second set of values has scattering in proportion to the density of states, which in doped crystals missed measurements by more, nearly always falling short, and sometimes had the wrong sign.", "Doping only moves the Fermi level in the static crystal's bands, which is crude at 10²¹ per cm³. Phonon drag and polarons are left out, and whether the crystal can be so doped or so heated isn't calculated.", "The remaining notes are on the crystal's structure and ground state.", "r²SCAN puts Cu's and Ag's filled d levels too high, so such a compound's gap is typically 0.6 to 1.1 eV too narrow, and can close."], "caution": "Some of these results are doubtful; see the notes after them.", "structure": {"cell": {"a": 7.577, "b": 7.634, "c": 10.777}, "sites": [["Ag", "4e", 0, 0.25, 0.6343], ["Sc", "4c", 0.25, 0.25, 0.25], ["Sn", "4a", 0, 0, 0], ["S", "8h", 0, 0.0203, 0.2373], ["S", "8i", 0.2323, 0.25, 0.0065]], "relaxed_in": "r²SCAN", "starting_structure": "a calculated one from the Alexandria database"}, "values": {"net_doping_per_cm3": [1e+18, 1e+19, 1e+20, 1e+21], "seebeck_coefficient_microvolt_per_K": {"300 K": [-301, -130, -40, null], "600 K": [-240, -210, -86, null], "900 K": [-118, -186, -139, null]}, "seebeck_coefficient_with_scattering_by_density_of_states_microvolt_per_K": {"300 K": [-245, -81, -5, null], "600 K": [-282, -147, -16, null], "900 K": [-203, -168, -40, null]}, "seebeck_coefficient_by_axis_microvolt_per_K": {"a": {"300 K": [-298, -126, -38, null], "600 K": [-291, -207, -82, null], "900 K": [-167, -203, -130, null]}, "b": {"300 K": [-310, -139, -43, null], "600 K": [-169, -219, -89, null], "900 K": [-63, -162, -139, null]}, "c": {"300 K": [-298, -127, -38, null], "600 K": [-250, -207, -88, null], "900 K": [-121, -188, -150, null]}}, "conductivity_over_relaxation_time_1e18_per_ohm_m_s": {"300 K": [0.12, 1.1, 7.1, null], "600 K": [0.19, 0.93, 6.6, null], "900 K": [0.83, 1.2, 6.0, null]}, "conductivity_over_relaxation_time_by_axis_1e18_per_ohm_m_s": {"a": {"300 K": [0.14, 1.3, 7.8, null], "600 K": [0.21, 1.1, 7.3, null], "900 K": [0.87, 1.3, 6.6, null]}, "b": {"300 K": [0.087, 0.84, 6.7, null], "600 K": [0.17, 0.79, 6.2, null], "900 K": [0.82, 1.1, 5.6, null]}, "c": {"300 K": [0.12, 1.1, 6.7, null], "600 K": [0.18, 0.92, 6.3, null], "900 K": [0.82, 1.2, 5.9, null]}}, "undoped_seebeck_coefficient_microvolt_per_K": {"300 K": -324, "600 K": -157, "900 K": -105}, "undoped_seebeck_coefficient_with_scattering_by_density_of_states_microvolt_per_K": {"300 K": -615, "600 K": -310, "900 K": -207}, "undoped_seebeck_coefficient_by_axis_microvolt_per_K": {"a": {"300 K": -581, "600 K": -258, "900 K": -159}, "b": {"300 K": 17, "600 K": -34, "900 K": -46}, "c": {"300 K": -428, "600 K": -176, "900 K": -108}}, "undoped_conductivity_over_relaxation_time_1e18_per_ohm_m_s": {"300 K": 0.0015, "600 K": 0.14, "900 K": 0.81}, "undoped_conductivity_over_relaxation_time_by_axis_1e18_per_ohm_m_s": {"a": {"300 K": 0.0015, "600 K": 0.15, "900 K": 0.84}, "b": {"300 K": 0.0016, "600 K": 0.14, "900 K": 0.8}, "c": {"300 K": 0.0014, "600 K": 0.14, "900 K": 0.79}}, "undoped_carriers_of_each_sign_per_cm3": {"300 K": 9900000000000000.0, "600 K": 1.1e+18, "900 K": 8e+18}, "fermi_level_above_the_conduction_band_bottom_eV": {"300 K": [-0.02, 0.06, 0.26, null], "600 K": [-0.08, 0.02, 0.24, null], "900 K": [-0.06, -0.01, 0.2, null]}, "conductivity_mass_in_electron_masses": {"300 K": [0.24, 0.27, 0.4, null], "600 K": [0.29, 0.31, 0.43, null], "900 K": [0.36, 0.37, 0.47, null]}, "seebeck_mass_in_electron_masses": {"300 K": [0.22, 0.23, 0.29, null], "600 K": [0.24, 0.25, 0.33, null], "900 K": [0.3, 0.3, 0.4, null]}, "highest_power_factor_over_relaxation_time_1e10_W_per_m_K2_s": {"300 K": 3.8, "600 K": 14, "900 K": 28}, "doping_at_that_power_factor_per_cm3": {"300 K": 6e+20, "600 K": 6e+20, "900 K": 7e+20}, "seebeck_coefficient_at_that_power_factor_microvolt_per_K": {"300 K": -41, "600 K": -76, "900 K": -101}, "with_a_coefficient_of_at_least_100_microvolt_per_K": {"highest_power_factor_over_relaxation_time_1e10_W_per_m_K2_s": {"300 K": 1.8, "600 K": 4.9}, "doping_at_that_power_factor_per_cm3": {"300 K": 9e+18, "600 K": 4e+19}, "seebeck_coefficient_at_that_power_factor_microvolt_per_K": {"300 K": -135, "600 K": -124}}, "gap_of_these_bands_eV": 0.37}, "ground_state": {"method": "r²SCAN", "program": "dft", "energy_above_hull_meV_per_atom": 0, "magnetic_order": "none"}, "notes_on_the_results": {"notes": ["The undoped crystal's own electrons and holes change the coefficient by 10 μV/K or more up to 10¹⁸ per cm³ at 600 K and up to 10¹⁹ at 900 K, and the second set's often at heavier doping and lower temperature too. Those values hang on the gap, and on giving electrons and holes the same relaxation time. r²SCAN usually makes a gap too narrow. HSE06 gives these bands a gap of 0.92 eV.", "The bands have a gap of 0.37 eV, against a gap of 0.37 eV without spin–orbit coupling.", "Within 0.3 eV of their bottom, the conduction bands have minima at Γ (one valley).", "The sums count the calculated bands' states within 1.2 eV of the band edges, with BoltzTraP2's limit on the Fermi function's argument (fd._FD_XMAX) set to 60. For the second set, our script finds the mean squared velocity at each energy in bins of 0.005 meV, on up to eight randomly shifted k-meshes.", "BoltzTraP2 interpolated the bands from 167 k-points that symmetry leaves distinct, and misses further points near the edges by about 2 meV. As a check, the sums were repeated with those further points in the interpolation, with other random shifts. That changes the given tables of Seebeck coefficients and conductivities by 2% or less, with a coefficient's size taken as at least 86 μV/K and at most 500.", "A null Seebeck coefficient at one doping is where the Fermi level would lie over 0.5 eV beyond the gap, which wasn't calculated.", "The highest power factor is sought among the dopings of 10¹⁷ to 10²¹ per cm³ that give the coefficient the carriers' own sign, and leave the Fermi level within 0.5 eV of the gap. At 300, 600 and 900 K it is still rising at one of those limits. At 300 and 600 K its coefficient is under 100 μV/K in size, so the carriers' own conduction of heat would leave a poor thermoelectric."]}, "run_times": {"this_property": ["r²SCAN+SOC single point with band energies, 4 runs (14 atoms, 72 k-points): from 14 s (bands at 4 k-points) to 34 s (bands at 88 k-points) on 16 vCPUs (AMD EPYC), summing to 1.7 min.", "BoltzTraP2, band interpolation and Boltzmann transport, 2 runs (14 atoms, 9 bands): 28 s (167 irreducible k-points) and 37 s (195 irreducible k-points) on 4 vCPUs (Intel Xeon).", "BoltzTraP2, band interpolation and search for valleys (14 atoms, 9 bands, 167 irreducible k-points): 7 s on 4 vCPUs (AMD EPYC).", "Together these used 32 vCPU-minutes."]}}